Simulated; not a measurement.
{"formula": "VCrP", "space_group": "Ima2", "property": "magnetic moments under pressure", "method": {"name": "r²SCAN, from cells of slightly less and more volume with the shape and atoms relaxed, at 0 K", "program": "dft", "known_error": "In our tests of r²SCAN on three strongly magnetic metals, the net moment's fall with pressure was within 12% of the measured one in two of them, but three times too small in YFe₂, and in 29 crystals whose d ln m/d ln V was 1 or more, another meta-GGA found no magnetic order in half, and typically differed by a factor of two in the rest."}, "notes": ["The remaining notes are on the crystal's structure and ground state.", "r²SCAN puts the magnetic metals Cr, Fe and Co too low in energy beside many of their compounds, so one that has been made can seem unstable, most of all where that element is among its competing phases."], "caution": "Some of these results are doubtful; see the notes after them.", "structure": {"cell": {"a": 6.469, "b": 10.69, "c": 6.191}, "sites": [["V", "4b", 0.25, 0, 0], ["V", "4b", 0.25, 0.213, 0.3926], ["V", "4b", 0.25, 0.6988, 0.8948], ["Cr", "4a", 0, 0, 0.3406], ["Cr", "8c", 0.0304, 0.6265, 0.2235], ["P", "4b", 0.25, 0.0203, 0.5976], ["P", "8c", 0.0012, 0.6664, 0.5971]], "relaxed_in": "r²SCAN", "starting_structure": "a calculated one from the Alexandria database"}, "values": {"log_moment_slope_with_log_volume": null, "hydrostatic_bulk_modulus_GPa": 153}, "ground_state": {"method": "r²SCAN", "program": "dft", "energy_above_hull_meV_per_atom": 15, "magnetic_order": "ferrimagnetic", "kind_of_order_is_decided_in_this_method": false}, "notes_on_the_results": {"notes": ["With 2% less and more volume (steps of 0.02 in ln V), and the shape and atoms relaxed, in the same magnetic order, the pressure changes by +3.23 and −2.89 GPa, which is a bulk modulus of 153 GPa. Each 1% of volume changes a by 0.52%, b by 0.20% and c by 0.28%.", "The moments are lost when squeezed, so no slope is given. From the squeezed cell to the stretched one, the integral of the spin density's size is 0.000, 0.381 and 0.569 μB per atom.", "Its elastic constants didn't settle whether the structure is mechanically stable, and these results are for it with its symmetry kept.", "The remaining notes are on the crystal's structure and ground state.", "DFT often gives a metal weak moments that the real one lacks, so this one's may not be real."]}, "run_times": {"this_property": ["r²SCAN relaxation in a fixed cell, 10 runs (18 atoms, 432 k-points, spin-polarised): from 1.9 min (2 steps) to 9.6 min (6 steps) on 16 vCPUs, summing to 59 min."]}}